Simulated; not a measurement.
{"formula": "MgIrO4", "space_group": "P2_1/c", "property": "Mössbauer parameters", "of": {"nucleus": "193Ir"}, "method": {"name": "r²SCAN", "program": "dft", "known_error": "These runs use the DFT code's usual PAW data, as the ground state did."}, "notes": ["The hyperfine field rests on the calculated magnetic order, leaves out its orbital and dipolar parts, which can be as large, and isn't given as a value. It has hardly been tested at this nucleus, and may be several times off.", "Spin–orbit coupling is left out, which can move the gradients at and beside Ir. In our tests it moved some heavy elements' by next to nothing, and Bi's in Bi₂Se₃ by over half.", "The gradients are those of the magnetic state, whose order, uneven filling of the orbitals or slight distortion can give a site a gradient or an asymmetry that the structure's symmetry forbids.", "The gradient at Ir depends on how its open d shell is filled, which spin–orbit coupling, left out here, can change. In our tests on four salts of Fe with nearly degenerate d orbitals, the splittings were mostly 1.6 to 3 times too large.", "The remaining notes are on the crystal's structure and ground state.", "Without a U, r²SCAN can turn an insulating oxide or halide with moments into a metal.", "The magnetic orders were compared without spin–orbit coupling, which is strong on Ir, and can change which is lowest.", "r²SCAN can give a metal moments that are too large, or that the real one lacks, and can choose the wrong order."], "values": {"sites": {"Ir": {"isomer_shift_mm_per_s": 0.6, "quadrupole_splitting_mm_per_s": -4.97, "Vzz_1e21_V_per_m2": -32.2, "asymmetry": 0.07, "Vzz_axis": "towards a neighbouring O", "contact_hyperfine_field_T": null}}}, "structure": {"cell": {"a": 5.598, "b": 4.62, "c": 5.443, "beta": 112.76}, "sites": [["Mg", "2a", 0, 0, 0], ["Ir", "2d", 0.5, 0, 0.5], ["O", "4e", 0.1793, 0.1867, 0.3731], ["O", "4e", 0.3561, 0.7096, 0.664]], "relaxed_in": "r²SCAN", "starting_structure": "a calculated one from the Open Quantum Materials Database"}, "ground_state": {"method": "r²SCAN", "program": "dft", "energy_above_hull_meV_per_atom": 53, "magnetic_order": "antiferromagnetic"}, "notes_on_the_results": {"notes": ["The parameters are for atoms at rest. Velocities are for the γ ray of 73 keV. The splitting has the sign of eQVzz, for the ground level's tabulated quadrupole moment Q of +751 mb (Stone, IAEA, INDC(NDS)-0833, 2021).", "At Ir the calculation gives a contact hyperfine field of size 67.9 T.", "By Löwdin's projections in the DFT code, Ir's d orbitals hold 6.59 electrons, and dxy + dx²−y² − (dxz + dyz)/2 − dz² is +0.04, with z along the axis of Vzz. These counts move charge from anions to cations, so they compare only between sites with like neighbours, and to about 0.03 electron. A positive imbalance makes Vzz more positive, but uneven p orbitals, which aren't counted, often outweigh it.", "The isomer shift is against Ir metal, from the density at the nucleus by a straight line that is fitted to the measured shifts of 7 sites. So few sites make the known error itself unsure, and five of them are complex ions, which we calculated in salts of our own choice."]}, "run_times": {"this_property": ["r²SCAN single point with electric field gradients (24 atoms, 720 k-points, spin-polarised): 83 s on 16 vCPUs (Intel Xeon).", "r²SCAN single point with electric field gradients on a coarser k-mesh as a check (24 atoms, 360 k-points, spin-polarised): 66 s on 16 vCPUs (Intel Xeon).", "r²SCAN single point (24 atoms, 360 k-points, spin-polarised): 60 s on 16 vCPUs (AMD EPYC).", "Together these used 56 vCPU-minutes."]}}